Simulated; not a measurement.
{"formula": "Zr6AuBi", "space_group": "I4/mmm", "property": "a calculation that gave no result", "of": {"calculation": "a calculation of field gradients", "settings": {"element": "Bi", "spin_orbit": false}}, "method": {"name": "a calculation of field gradients, for the crystal as relaxed in r²SCAN", "program": "dft"}, "notes": ["The remaining notes are on the crystal's structure and ground state.", "r²SCAN can give a metal moments that are too large, or that the real one lacks, and can choose the wrong order."], "caution": "The crystal's structure or ground state is in some doubt; see the notes after the results.", "structure": {"cell": {"a": 5.227, "c": 13.154}, "sites": [["Zr", "4e", 0, 0, 0.244], ["Zr", "8g", 0, 0.5, 0.1228], ["Au", "2a", 0, 0, 0], ["Bi", "2b", 0, 0, 0.5]], "relaxed_in": "r²SCAN", "starting_structure": "a calculated one from the Alexandria database"}, "ground_state": {"method": "r²SCAN", "program": "dft", "energy_above_hull_meV_per_atom": 115, "magnetic_order": "antiferromagnetic"}, "notes_on_the_results": {"notes": ["The electrons settled in another state when they were calculated again.", "The remaining notes are on the crystal's structure and ground state.", "Another structure of this formula, one from Alexandria in space group Pm-3, lies 96 meV per atom below the crystal."]}, "run_times": {"this_calculation": ["r²SCAN single point with electric field gradients, 2 runs (16 atoms, 576 k-points, spin-polarised, 800 eV cutoff): 3.1 to 5.0 min each on 16 vCPUs."]}}